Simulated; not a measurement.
{"formula": "Y7Co2Se2", "space_group": "Imm2", "property": "altermagnetism and spin splitting", "method": {"name": "r²SCAN", "program": "The DFT code and BoltzTraP2 26.3.1", "known_error": "Its classing of a given order agreed with a second analysis for all 137 antiferromagnets in our tests, and r²SCAN overstated the largest splitting by 40% in the one metal that we set against photoemission (Yang et al., arXiv:2405.12575)."}, "notes": ["The remaining notes are on the crystal's structure and ground state.", "r²SCAN can give a metal moments that are too large, or that the real one lacks, and can choose the wrong order."], "values": {"is_altermagnet": true, "largest_spin_moment_within_a_sphere_μB": 1.34, "wave_type": "d", "mean_splitting_in_the_top_1_eV_of_filled_states_eV": 0.034, "mean_splitting_in_the_bottom_1_eV_of_empty_states_eV": 0.031, "largest_splitting_in_those_filled_states_eV": 0.235, "largest_spin_polarisation_of_a_current_percent": 15, "is_clearly_below_other_sorts_of_order": false, "best_other_order_less_best_altermagnet_meV_per_magnetic_atom": 1.4}, "structure": {"cell": {"a": 3.786, "b": 15.473, "c": 9.356}, "sites": [["Y", "2a", 0, 0, 0], ["Y", "4d", 0, 0.1226, 0.4017], ["Y", "4d", 0, 0.3126, 0.609], ["Y", "4d", 0, 0.3641, 0.2515], ["Co", "4d", 0, 0.2415, 0.9007], ["Se", "2a", 0, 0, 0.6514], ["Se", "2b", 0, 0.5, 0.7481]], "relaxed_in": "r²SCAN", "starting_structure": "a guess, made by putting other elements into a known structure and scaling its cell"}, "ground_state": {"method": "r²SCAN", "program": "dft", "energy_above_hull_meV_per_atom": 32, "magnetic_order": "antiferromagnetic"}, "notes_on_the_results": {"notes": ["In the calculated order, spins are parallel out to 3.79 Å, and opposed in all of the Co–Co pairs at 5.05 Å. The real crystal's pattern can be another.", "It is an altermagnet, of d-wave type. No translation or inversion takes one spin's atoms to the other's, but a twofold rotation does. So the two spins' bands are split, with a sign that changes across two surfaces through Γ. Of the orders that were searched, the best that isn't an altermagnet lies within 4 meV per Co of it, which is too close to rank. That compares the best order of each sort on the structure and k-points of the search's rougher runs, and so leaves out what each gains by relaxing. The two oppose about the same shares of the near pairs of spins, so a list of orders by those shares may show them as one. An order that alternates from cell to cell is no altermagnet. For each of the 4 distinct ways to double the cell, the one that is most like this order was also run, with no atom moved from this order's own relaxed structure. The lowest of those, which alternates across the (010) planes, lies 10 meV per Co higher. The energy that is given for the best other order counts the lowest of the doubled cells too.", "The splittings leave out spin–orbit coupling, and are between each band and the same band of the other spin at its k-point. A mean splitting is over a mesh of 251 k-points that is skewed to keep off the planes where symmetry allows no splitting. The largest splitting found in the top 1 eV of the filled states is 0.23 eV, between −1.08 and −0.84 eV from the Fermi level, at a point near k = (0, 0.5, 0.33). Bands are paired in order of energy, which understates a splitting where they cross. By BoltzTraP2, at 300 K and with one relaxation time for both spins, a current is polarised by up to 15%, one way along [0 1 3] and the other way along [0 1 −3]. Here k is in the reciprocal axes of the conventional cell."]}, "run_times": {"this_property": ["r²SCAN single point with band energies (11 atoms, 320 k-points, bands at 125 k-points, spin-polarised): 1.9 min on 16 vCPUs (AMD EPYC).", "BoltzTraP2, band interpolation and Boltzmann transport for one spin (11 atoms, 8 bands, 238 irreducible k-points): 3 s on 16 vCPUs (AMD EPYC).", "r²SCAN single point, 5 runs (spin-polarised): from 39 s (11 atoms, 160 k-points) to 2.6 min (22 atoms, 80 k-points) on 16 vCPUs (AMD EPYC), summing to 9.3 min.", "Together these used 3.0 vCPU-hours."]}}